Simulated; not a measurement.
{"formula": "Y2CuB2", "space_group": "Cmmm", "property": "orbital make-up of the electronic states", "method": {"name": "r²SCAN, with Löwdin's projections of the states", "program": "our DFT code", "known_error": "In our tests on 61 crystals, our DFT code and VASP agreed within 0.05 eV on a centre and 1 point on a share nine times in ten, but another choice of orbitals often changes a share by 10 to 60% of itself, and typically moves a centre by 0.1 eV, or by 0.3 for an early metal's d and 0.7 for a metal's p."}, "notes": ["Our DFT code projects the states on free atoms' orbitals, made orthogonal by Löwdin's method, and our own script averages over energy, so counts and shares are approximate.", "A shell's centre is the mean energy of the middle 80% of its filled states, over all its element's atoms, and its marks are the means around their 10% and 90% points. Its count includes its share of the bonds, so a formally empty shell has one too.", "Energies are from the Fermi level, and states are counted down to −12 eV, or −17 for Y 4d and B 2p. A shell may have gaps between its marks, so its centre is a mean and needn't be a level. Weight in a distant band can pull a mark far out, and the centre too.", "Densities of states are of both spins, and are converged to about 5%, except beside narrow peaks and in dips. Those at the Fermi level are averaged over about 0.1 eV, so beside a steep edge they take in its tail.", "The rest of the states lies in shells that aren't named, such as most elements' outer s, or in no orbital, as between the atoms. Most metals' empty p shells aren't projected on, so their neighbours' counts and shares take in part of that weight.", "The d shell of Y is wide enough to take in part of the neighbours' states, so its weight in the filled states and at the Fermi level can be too high."], "caution": "The crystal's structure or ground state is in some doubt; see the notes after the results.", "values": {"filled_shells": {"Y 4d": {"electrons_per_atom": 2.1, "centre_eV": -2.3, "lower_mark_eV": -6.3, "upper_mark_eV": -0.3}, "Cu 3d": {"electrons_per_atom": 9.7, "centre_eV": -3.04, "lower_mark_eV": -3.5, "upper_mark_eV": -2.5}, "B 2p": {"electrons_per_atom": 2.5, "centre_eV": -3.44, "lower_mark_eV": -7.5, "upper_mark_eV": -0.9}}, "states_at_the_fermi_level_per_eV_per_atom": 0.63, "mean_states_per_eV_per_atom_in_ranges_from_the_fermi_level": {"−1.5 to 0 eV": 0.4, "−0.3 to 0 eV": 0.58, "0 to 0.3 eV": 0.67, "0 to 1.5 eV": 0.46}, "shares_at_the_fermi_level_percent": {"Y 4d": 55, "B 2p": 23, "Cu 3d": 4, "the rest": 18}, "states_at_the_fermi_level_per_eV_per_atom_of_its_element": {"Y 4d": 0.87, "Cu 3d": 0.11, "B 2p": 0.37}}, "structure": {"cell": {"a": 3.193, "b": 13.922, "c": 3.612}, "sites": [["Y", "4i", 0, 0.1312, 0], ["Cu", "2c", 0.5, 0, 0.5], ["B", "4j", 0, 0.2711, 0.5]], "relaxed_in": "r²SCAN", "starting_structure": "a calculated one from the Open Quantum Materials Database"}, "ground_state": {"method": "r²SCAN", "program": "our DFT code", "energy_above_hull_meV_per_atom": 87, "magnetic_order": "ferromagnetic", "kind_of_order_is_decided_in_this_method": false}, "notes_on_the_results": {"notes": ["Within 1.5 eV of the Fermi level the density of states, per eV and atom and averaged over about 0.1 eV, is highest (0.70) at +0.30 eV. It stays above half of that from −0.78 to +0.97 eV. Within 1.5 eV of the Fermi level it is lowest (0.23) at −1.40 eV.", "The remaining notes are on the crystal's structure and ground state.", "The magnetic order is undecided, since the lowest states are too close to rank with confidence. DFT often gives a metal weak moments that the real one lacks, so this one's may not be real."]}, "run_times": {"this_property": ["Our DFT code, r²SCAN single point with density of states, 2 runs (5 atoms, 1,210 k-points, 7,938-point k-mesh for the density of states, spin-polarised): 33 to 55 s each on 16 vCPUs (AMD EPYC)."]}}